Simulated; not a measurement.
{"formula": "Na2Sb4O7", "space_group": "C2/c", "property": "lattice thermal conductivity", "of": {"temperature_K": 600}, "method": {"name": "the phonons' Boltzmann equation with three-phonon, four-phonon and isotope scattering, and wave-like tunnelling between branches, on forces from r²SCAN", "program": "The DFT code, phono3py 4.13 and FourPhonon 1.3, with our own scripts for the force constants", "known_error": "In our tests near 300 K, some in PBEsol, crystals that were too anharmonic for this method or had imaginary modes came out at 0.3 to 4 times the measured value."}, "notes": ["An element's sites are numbered in the order in which the structure lists them.", "Wavevectors q are in the reciprocal axes of the conventional cell.", "The values leave out spin–orbit coupling.", "The remaining notes are on the crystal's structure and ground state.", "The gap in r²SCAN is typically 20 to 30% too narrow, by our tests."], "caution": "Some of these results are doubtful; see the notes after them.", "values": {"conductivity_W_per_m_K": null}, "structure": {"cell": {"a": 11.259, "b": 16.712, "c": 5.688, "beta": 117}, "sites": [["Na", "8f", 0.0801, 0.0931, 0.0731], ["Sb", "8f", 0.1421, 0.2453, 0.682], ["Sb", "8f", 0.214, 0.4318, 0.2758], ["O", "4e", 0, 0.8044, 0.25], ["O", "8f", 0.1357, 0.1357, 0.4932], ["O", "8f", 0.2067, 0.3158, 0.0422], ["O", "8f", 0.1935, 0.0131, 0.8996]], "relaxed_in": "r²SCAN", "starting_structure": "a measured one from the Crystallography Open Database"}, "ground_state": {"method": "r²SCAN", "program": "dft", "energy_above_hull_meV_per_atom": 0, "magnetic_order": "none"}, "notes_on_the_results": {"notes": ["The conductivity isn't settled, since at 600 K the calculated widths of its phonons are on average 10.4% of their frequencies, and we trust this perturbation theory only up to 8%. The fitted force constants give no imaginary phonon.", "The solution itself came to 0.95 W/(m K), as a mean over directions. That and the figures below may be far off, and count as no values. In our tests, crystals that were too anharmonic mostly came out at 0.4 to 0.9 times their measured conductivities, but CuI at 4 times. The force constants were fitted to the forces in 70 randomly displaced supercells, with Born charges found by perturbation theory with r²SCAN.", "By direction, the solution came to 0.72 W/(m K) along a, 0.99 along b and 1.19 along c, and its principal values are 0.67, 0.99 and 1.20. The lowest lies 8° from the normal to b and c.", "The heat capacity is 2.13 MJ/(m³ K). In displacements as large as classical thermal motion's, the cubic forces are 24% of the harmonic ones. The strongest bonds set that figure, which says little of a loosely held atom. Over all the modes, most of which carry little heat, the phonons' widths are on average 10.4% of their frequencies. Four-phonon collisions make 26% of the scattering of those that carry the heat.", "Half of the heat is carried by phonons below 29 cm⁻¹, and nine tenths below 246, in a spectrum that reaches 726. Half is carried by free paths of over 6.5 nm, in modes that hold 0.82% of the heat capacity. Half is carried by phonons that are faster than 1.8 km/s, and half by those that live longer than 3.7 ps. These medians follow whichever modes still carry the heat, so more scattering can raise them.", "By frequency, in steps of 50 cm⁻¹ from zero, the shares of the heat are 68, 14, 4, 2, 1, 1, 2 and 1%, with 5% above 400. By branch, counted from the lowest at each wavevector, the first 6 carry 27, 23, 14, 4, 4 and 2%, and the other 72 together 25%.", "These are the 8 modes with the largest shares of the heat on this mesh of 270 wavevectors, each with its number of equivalent wavevectors, its frequency, speed and lifetime, and their joint share: branch 1 at q = (1/5, 0, 0), ×2, 11 cm⁻¹, 2.6 km/s, 30 ps, 5.0%; branch 3 at q = (1/5, 0, 0), ×2, 16 cm⁻¹, 2.6 km/s, 17 ps, 2.8%; branch 1 at q = (0, 1/3, 1/9), ×4, 16 cm⁻¹, 2.0 km/s, 15 ps, 2.6%; branch 2 at q = (1/5, 0, −1/9), ×2, 15 cm⁻¹, 2.0 km/s, 24 ps, 2.5%; branch 1 at q = (1/5, 0, −1/9), ×2, 14 cm⁻¹, 1.9 km/s, 20 ps, 2.0%; branch 1 at q = (1/5, 1/3, 0), ×4, 11 cm⁻¹, 1.9 km/s, 13 ps, 2.0%; branch 2 at q = (1/5, 1/3, 0), ×4, 19 cm⁻¹, 1.9 km/s, 12 ps, 1.9%; branch 3 at q = (0, 1/3, 0), ×2, 20 cm⁻¹, 3.0 km/s, 7.8 ps, 1.9%. The modes nearest Γ also stand for the longer waves that the mesh misses, so their shares, and those of the lowest frequencies, depend on the mesh. The four-phonon rates are sampled at random, so the lifetime and share of a mode that is scattered mostly that way can be far off.", "It would be 18% higher without four-phonon scattering, the same with one isotope of each element, and the same by relaxation times, which treat every collision as resisting the flow. Tunnelling between modes gives 52% of it, or 0.50 W/(m K), which is left out of the shares of the heat above. Our own correction for the longest sound waves, which phono3py's mesh samples poorly, gives 7% of the conductivity. In grains of 100 nm, whose walls scatter every phonon, it is 0.89 W/(m K), or 94% as much. That includes 0.50 W/(m K) of tunnelling, which was calculated again with the walls' scattering added to the modes' widths. Of the heat in those grains, tunnelling aside, half is carried below 35 cm⁻¹ and nine tenths below 296, and the lowest three branches carry 60%. With tunnelling, the conductivity within such a grain is 0.67 W/(m K) along a, 0.95 along b and 1.10 along c. Tunnelling isn't calculated again for the mean values without four-phonon scattering and with one isotope of each element, but is held at 0.50 W/(m K).", "By the fitted force constants, the lowest optical mode at Γ is 36 cm⁻¹, with 48% of its kinetic energy on O (28% on O3), 33% on Na and 19% on Sb (14% on Sb1); and the lowest mode of the waves that double the cell, at q = (1/2, 1/2, 0), is 17 cm⁻¹, with 74% of its kinetic energy on Sb (46% on Sb2 and 28% on Sb1) and 18% on O. Under 40 cm⁻¹ the fit can be off by tens of cm⁻¹, and can hide a weak instability. A mode can be low because its atoms are heavy, so these shares needn't show which atom is held most loosely.", "At 600 K its phonons are strongly damped. Heat then also shifts their frequencies, which is left out, and can change the value by a third or more.", "A separate calculation of its harmonic spectrum, by frozen waves, found no imaginary mode at its own wavevectors."]}, "run_times": {"this_property": ["Drawing of randomly displaced supercells: 2 s on 4 vCPUs (AMD EPYC).", "r²SCAN single point, 70 runs: from 8 s (78 atoms, 4 k-points) to 38 s (130 atoms, 4 k-points) on 16 vCPUs (AMD EPYC), summing to 20 min.", "r²SCAN single point, 4 runs: from 26 s (104 atoms, 1 k-point) to 28 s (78 atoms, 2 k-points) on 4 vCPUs (AMD EPYC), summing to 1.8 min.", "r²SCAN DFPT permittivity and Born charges with their ground state (26 atoms, 24 k-points, further k-points of its own for the field's response): 23 s on 16 vCPUs (AMD EPYC).", "phono3py and FourPhonon, phonon Boltzmann transport with three-phonon scattering and randomly sampled four-phonon processes, after a fit of force constants to given forces (26 atoms, 270 three-phonon q-points): 12 min on 16 vCPUs (AMD EPYC).", "Together these used 9.0 vCPU-hours."]}}